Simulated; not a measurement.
{"formula": "C12H8CdN8S2", "space_group": "P-1", "property": "one free layer's structure and bands, and the energy to peel it off the crystal", "method": {"name": "r²SCAN+rVV10, with HSE06 for the gap that is marked so", "program": "dft", "known_error": "In our tests its exfoliation energies lay within the wide scatter of measurements for three crystals and 35% under the one measurement for a fourth, the gaps of 11 monolayers were on average a fifth narrower than tunnelling spectra give on a substrate (which itself narrows them), and the ionisation energies of three dichalcogenides were within 0.15 eV of the usual values on a substrate, so that with the narrow gaps their affinities came out 0.4 to 0.6 eV too large, while wide-gap BN's ionisation energy was 1.5 eV too small. Those tests were all without HSE06."}, "notes": ["Here k is in the reciprocal vectors of the layer's cell.", "The layer's values leave out spin–orbit coupling.", "The shortest contact between the crystal's layers is C–H.", "The layer was relaxed with about 14 Å of vacuum between its images, keeping its symmetry, and wasn't tested for distortions or unstable vibrations. Its cell is converged to about 0.3% by its stress, with any steps made between relaxations in fixed cells.", "The space group and the ground state are the bulk crystal's, as are the sizes of the errors in the later notes, though their warnings about the method hold for the layer too.", "The remaining notes are on the crystal's structure and ground state.", "The gap in r²SCAN+rVV10 is typically 20 to 30% too narrow, by our tests."], "caution": "Some of these results are doubtful; see the notes after them.", "structure": {"free_layer": {"layer_group_in_its_standard_setting": "p-1", "cell": {"a": 5.549, "b": 12.204, "gamma": 97.8}, "columns": ["element", "x", "y", "height_Å"], "atoms": [["Cd", 0.0, 0.0, 0.0], ["C", 0.4922, 0.9622, -1.686], ["C", 0.012, 0.3485, -1.192], ["C", 0.6344, 0.5098, -1.181], ["C", 0.4996, 0.5927, -0.816], ["C", 0.7304, 0.2245, -0.424], ["C", 0.6347, 0.4175, -0.365], ["C", 0.3653, 0.5825, 0.365], ["C", 0.2697, 0.7755, 0.424], ["C", 0.5004, 0.4073, 0.816], ["C", 0.3656, 0.4902, 1.181], ["C", 0.988, 0.6515, 1.192], ["C", 0.5078, 0.0378, 1.686], ["N", 0.3273, 0.007, -1.364], ["N", 0.1012, 0.2552, -1.194], ["N", 0.9212, 0.1767, -0.71], ["N", 0.7788, 0.3344, -0.705], ["N", 0.2212, 0.6656, 0.705], ["N", 0.0788, 0.8234, 0.71], ["N", 0.8988, 0.7448, 1.194], ["N", 0.6727, 0.993, 1.364], ["H", 0.7357, 0.5163, -2.11], ["H", 0.1072, 0.4276, -1.49], ["H", 0.4995, 0.665, -1.445], ["H", 0.5568, 0.1851, -0.062], ["H", 0.4432, 0.8149, 0.062], ["H", 0.5005, 0.335, 1.445], ["H", 0.8928, 0.5724, 1.49], ["H", 0.2643, 0.4837, 2.11], ["S", 0.7245, 0.9004, -2.092], ["S", 0.2755, 0.0996, 2.092]], "relaxed_in": "r²SCAN+rVV10"}, "bulk_crystal": {"cell": {"a": 5.491, "b": 7.176, "c": 9.363, "alpha": 94.81, "beta": 102.77, "gamma": 94.49}, "sites": [["Cd", "1a", 0, 0, 0], ["C", "2i", 0.0624, 0.796, 0.4357], ["C", "2i", 0.252, 0.1771, 0.7438], ["C", "2i", 0.3076, 0.3817, 0.4044], ["C", "2i", 0.3489, 0.3765, 0.5558], ["C", "2i", 0.4376, 0.7729, 0.9123], ["C", "2i", 0.459, 0.5065, 0.3486], ["N", "2i", 0.0513, 0.088, 0.7701], ["N", "2i", 0.1499, 0.8949, 0.3439], ["N", "2i", 0.1899, 0.2541, 0.6148], ["N", "2i", 0.3837, 0.1413, 0.107], ["H", "2i", 0.1716, 0.7556, 0.5371], ["H", "2i", 0.1632, 0.2872, 0.3294], ["H", "2i", 0.4407, 0.1859, 0.81], ["H", "2i", 0.4276, 0.5108, 0.2307], ["S", "2i", 0.1883, 0.6554, 0.9389]], "relaxed_in": "r²SCAN+rVV10", "starting_structure": "a measured one from the Crystallography Open Database"}}, "values": {"exfoliation_energy_meV_per_Å2": 20.0, "exfoliation_energy_meV_per_atom": 43, "layer_band_gap_eV": 2.78, "layer_gap_is_direct": null, "layer_least_direct_gap_eV": 2.79, "layer_least_direct_gap_at": "k = (0.5, 0)", "layer_band_gap_hse06_eV": 3.6, "layer_ionisation_energy_eV": 5.87, "layer_electron_affinity_eV": 3.1, "layer_magnetic_order": "none", "layer_thickness_between_outermost_nuclei_Å": 4.22, "layer_strain_when_freed_percent": {"least": -0.8, "greatest": 1.2}, "layer_spacing_in_the_crystal_Å": 5.34, "shortest_contact_between_layers_Å": 2.59}, "ground_state": {"method": "r²SCAN+rVV10", "program": "dft", "energy_above_hull_meV_per_atom": 263, "magnetic_order": "none"}, "notes_on_the_results": {"notes": ["The layer's gap comes out indirect, with its valence top at k = (0.5, −0.5) and its conduction bottom at k = (0.5, 0), but by under 0.1 eV, too little for the method to settle.", "In HSE06, by the DFT code, at the same positions and without spin–orbit coupling, the layer's gap is 3.60 eV, direct or nearly so. The crystal's gap in HSE06 is 4.26 eV."]}, "run_times": {"this_property": ["r²SCAN+rVV10 single point, 14 runs (31 atoms): from 7 s to 14 s (both of those: 50 k-points) on 16 vCPUs (AMD EPYC), summing to 2.4 min.", "r²SCAN+rVV10 relaxation in a fixed cell, 9 runs (31 atoms): from 13 s (10 k-points, cell with vacuum, 7 steps) to 30 s (10 k-points, cell with vacuum, 9 steps) on 16 vCPUs (AMD EPYC), summing to 3.0 min.", "r²SCAN+rVV10 single point with band energies, 2 runs (31 atoms, 8 k-points, cell with vacuum): 25 s (bands at 42 k-points) and 26 s (bands at 62 k-points) on 16 vCPUs (AMD EPYC).", "HSE06 single point with band energies (31 atoms, 6 k-points, bands at 3 k-points, cell with vacuum): 28 s on 32 vCPUs (AMD EPYC).", "HSE06 single point (31 atoms, 16 k-points): 18 s on 16 vCPUs (Intel Xeon).", "Together these used 2.0 vCPU-hours."]}}